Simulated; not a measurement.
{"formula": "SrCaGe2N4", "space_group": "I-4", "property": "second-order optical susceptibility", "method": {"name": "r²SCAN perturbation theory to third order, for the electrons at low frequency with the ions held", "program": "The DFT code, with our own scripts for the figures over directions", "known_error": "In our tests on 17 crystals with gaps over 1.5 eV in r²SCAN, a main entry was typically 15% from the one measured with infrared light and at worst 3 times it, in NaNO₂, and small entries were far rougher."}, "notes": ["The response has local fields but no excitons, and keeps r²SCAN's own gap, which is about 3.2 eV on its k-mesh, though a mesh can miss the band edges.", "d is half of χ⁽²⁾, in Voigt's notation with x, y and z along a, b and c. Symmetry, and Kleinman's at low frequency, gives the entries that aren't listed, and all change sign in the inverted crystal.", "A powder's d is Kurtz and Perry's root mean square over orientations, which ignores phase matching. The largest d is a size, without its sign.", "The remaining notes are on the crystal's structure and ground state.", "The gap in r²SCAN is typically 20 to 30% too narrow, by our tests."], "structure": {"cell": {"a": 5.532, "c": 7.189}, "sites": [["Sr", "2a", 0, 0, 0], ["Ca", "2c", 0, 0.5, 0.25], ["Ge", "2b", 0, 0, 0.5], ["Ge", "2d", 0, 0.5, 0.75], ["N", "8g", 0.1602, 0.2419, 0.6326]], "relaxed_in": "r²SCAN", "starting_structure": "a calculated one from the Open Quantum Materials Database"}, "values": {"powder_d_pm_per_V": 8.14, "largest_d_with_pump_and_harmonic_polarised_alike_pm_per_V": 11.1, "light_polarised_for_that_d": "at θ = 55° from z and φ = −44° from x", "d_pm_per_V": {"d14": 9.63, "d31": -0.33}, "refractive_indices_for_light_polarised": {"across c": 2.321, "along c": 2.229}, "miller_ratio_pm_per_V": 0.106}, "ground_state": {"method": "r²SCAN", "program": "dft", "energy_above_hull_meV_per_atom": 27, "magnetic_order": "none"}, "notes_on_the_results": {"notes": ["Miller's ratio is the powder's d over the cube of the mean linear susceptibility. The run bounds its own numerical error at 0.02 pm/V in an entry of d."]}, "run_times": {"this_property": ["r²SCAN DFPT Raman tensors and χ⁽²⁾ with their ground state (8 atoms, 3×3×3 k-mesh, 5×5×5 k-mesh for the density and further k-points of its own for the field's response): 37 s on 16 vCPUs (AMD EPYC)."]}}